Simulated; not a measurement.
{"formula": "InN", "space_group": "F-43m", "property": "surface energy and work function", "of": {"face": "(1 1 0)", "termination": "InN, with InN at 1.77 Å beneath it as cut"}, "method": {"name": "r²SCAN on a slab", "program": "dft", "known_error": "In our r²SCAN tests, work functions were 0.2 eV too low on average and up to 0.7 (37 faces of 16 crystals), and five elements' mean surface energies within 21% of measurement; compounds' are untested."}, "notes": ["The surface stress is rough: in our test on one face of a metal, it went from 0.8 to 1.9 N/m with the mesh and the thickness.", "The cut breaks 11.3 In–N (2.16 Å) bonds per nm², for the two new faces together.", "The slab is bare and stoichiometric. A learned potential (PET-OMat) chose its cut and starting positions, from which r²SCAN relaxed it. A reconstruction may have been missed, and no other thickness was tried."], "caution": "Some of these results are doubtful; see the notes after them.", "values": {"surface_energy_J_per_m2": 1.53, "work_function_eV": null, "tensile_surface_stress_averaged_over_directions_N_per_m": -0.4, "outer_atoms_move_out_from_slab_middle_A": {"In": -0.19, "N": 0.03}}, "structure": {"cell": {"a": 4.999}, "sites": [["In", "4a", 0, 0, 0], ["N", "4c", 0.25, 0.25, 0.25]], "relaxed_in": "r²SCAN", "starting_structure": "a calculated one from the Open Quantum Materials Database", "slab": {"atoms": 18, "thickness_A": 15.9, "surface_cell": {"a": 3.53, "b": 5.0, "gamma": 90.0}}}, "ground_state": {"method": "r²SCAN", "program": "dft", "energy_above_hull_meV_per_atom": 13, "magnetic_order": "none"}, "notes_on_the_results": {"notes": ["The crystal has next to no gap, but the slab has one of 0.38 eV, and its Fermi level is taken at the middle of that. So its levels are unreliable, and aren't given as values.", "The remaining notes are on the crystal's structure and ground state.", "The crystal lies 13 meV per atom above another structure of this formula, a measured one (COD 1010169) in space group P6_3mc.", "The ground state's bands, in r²SCAN, touch or overlap only slightly, and that functional can close a real gap."]}, "run_times": {"this_property": ["The learned potential PET-OMat, first guess at the structure, which DFT may not use (2 atoms): 9 s on 4 vCPUs (AMD EPYC).", "The learned potential PET-OMat, screening and relaxations of candidate slabs, 3 runs (at most 112 atoms): from 37 s (1 face) to 83 s (7 faces) on 16 vCPUs (AMD EPYC), summing to 2.8 min.", "r²SCAN relaxation in a fixed cell, 3 runs (cell with vacuum): from 9 s (10 atoms, 121 k-points, 4 steps) to 21 s (18 atoms, 88 k-points, 4 steps) on 16 vCPUs (AMD EPYC), summing to 48 s.", "r²SCAN single point, 2 runs (cell with vacuum): 15 s (24 atoms, 121 k-points) and 24 s (18 atoms, 176 k-points) on 16 vCPUs (AMD EPYC).", "r²SCAN single point, 4 runs: from 17 s (10 atoms, 256 k-points, cell with vacuum) to 56 s (2 atoms, 6,512 k-points) on 4 vCPUs (AMD EPYC), summing to 2.1 min.", "r²SCAN single point with band energies (18 atoms, 176 k-points, bands at 37 k-points, cell with vacuum): 36 s on 16 vCPUs (AMD EPYC).", "Together these used 86 vCPU-minutes.", "These runs were for 3 cuts of its faces together."]}}